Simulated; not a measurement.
{"formula": "La2Ir4Ge3As", "space_group": "P-4m2", "property": "Bader charges", "method": {"name": "r²SCAN, with Bader's analysis of the density", "program": "our DFT code", "known_error": "In our tests on over 100 crystals, our DFT code's and VASP's mean charges of an element differed by 0.01 e in the median, and by about 0.3 e at most, in perchlorates, where our DFT code's match a calculation with all the electrons."}, "notes": ["Sites are numbered by element in the order of the structure's list, and are given only where an element's atoms differ by 0.05 e or more.", "A Bader charge is not an oxidation state: in a salt it's usually smaller, and in an alloy it also counts how the atoms share the space.", "Our own script averages the atoms' charges, and gives any maximum of the density on a bond between two like atoms of a non-metal or metalloid to those atoms.", "Electrons between the atoms, as in an electride, count as an atom's unless the density has a maximum there.", "The values leave out spin–orbit coupling."], "structure": {"cell": {"a": 4.322, "c": 10.023}, "sites": [["La", "2g", 0, 0.5, 0.2575], ["Ir", "1a", 0, 0, 0], ["Ir", "1b", 0.5, 0.5, 0], ["Ir", "2g", 0, 0.5, 0.6216], ["Ge", "1c", 0.5, 0.5, 0.5], ["Ge", "2g", 0, 0.5, 0.87], ["As", "1d", 0, 0, 0.5]], "relaxed_in": "r²SCAN", "starting_structure": "a calculated one from the Alexandria database"}, "values": {"mean_charges_e": {"La": 1.64, "Ir": -1.01, "Ge": 0.28, "As": -0.09}, "charges_of_unlike_sites_e": {"Ir1": -0.86, "Ir2": -0.87, "Ir3": -1.14}, "mean_basin_volumes_Å3": {"La": 20.2, "Ir": 21.7, "Ge": 14.7, "As": 16.0}}, "ground_state": {"method": "r²SCAN", "program": "our DFT code", "energy_above_hull_meV_per_atom": 0, "magnetic_order": "none"}, "run_times": {"this_property": ["Our DFT code, r²SCAN single point with Bader charges (10 atoms, 486 k-points): 51 s on 4 vCPUs (AMD EPYC)."]}}